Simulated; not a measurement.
{"formula": "Ca6Zn2O", "space_group": "P2_1/c", "property": "surface energy and work function", "of": {"face": "(0 1 0)", "termination": "Ca, with Ca at 0.21 Å and Zn at 0.91 Å beneath it as cut"}, "method": {"name": "r²SCAN on a slab", "program": "dft", "known_error": "In our r²SCAN tests on four faces of Fe and Ni, work functions were 0.25 to 1.0 eV too low, and Fe's mean surface energy matched measurement; other magnets' are untested."}, "notes": ["The slab was started in the crystal's magnetic order, and no other was tried at the face.", "The surface stress is rough: in our test on one face of a metal, it went from 0.8 to 1.9 N/m with the mesh and the thickness.", "The cut breaks 8.9 Ca–Zn (3.03 to 3.24 Å) and 3.0 Ca–O (2.48 Å) bonds per nm², for the two new faces together.", "The slab is bare and stoichiometric. A learned potential (PET-OMat) chose its cut and starting positions, from which r²SCAN relaxed it. A reconstruction may have been missed, and no other thickness was tried."], "caution": "Some of these results are doubtful; see the notes after them.", "values": {"surface_energy_J_per_m2": 0.56, "work_function_eV": 2.63, "tensile_surface_stress_averaged_over_directions_N_per_m": 0.6, "outer_atoms_move_out_from_slab_middle_A": {"Ca": -0.3}}, "structure": {"cell": {"a": 6.774, "b": 7.314, "c": 11.9, "beta": 123.17}, "sites": [["Ca", "4e", 0.1353, 0.0215, 0.2359], ["Ca", "4e", 0.2205, 0.7083, 0.0482], ["Ca", "4e", 0.3437, 0.1794, 0.0474], ["Zn", "4e", 0.2834, 0.0843, 0.7505], ["O", "2a", 0, 0, 0]], "relaxed_in": "r²SCAN", "starting_structure": "a calculated one from the Alexandria database", "slab": {"atoms": 36, "thickness_A": 14.6, "surface_cell": {"a": 6.77, "b": 9.96, "gamma": 91.5}}}, "ground_state": {"method": "r²SCAN", "program": "dft", "energy_above_hull_meV_per_atom": 64, "magnetic_order": "ferromagnetic", "kind_of_order_is_decided_in_this_method": false}, "notes_on_the_results": {"notes": ["Relaxing moves Zn atoms by up to 1.3 Å, so the values are of a face that has rearranged, and may no longer end as it was cut.", "The remaining notes are on the crystal's structure and ground state.", "The magnetic order is undecided, since no order with opposed spins was tried. DFT often gives a metal weak moments that the real one lacks, so this one's may not be real."]}, "run_times": {"this_property": ["The learned potential PET-OMat, first guess at the structure, which DFT may not use (18 atoms): 18 s on 4 vCPUs (AMD EPYC).", "The learned potential PET-OMat, screening and relaxations of candidate slabs, 3 runs (at most 96 atoms): from 75 s (1 face) to 5.0 min (13 faces) on 16 vCPUs (AMD EPYC), summing to 7.7 min.", "r²SCAN relaxation in a fixed cell, 3 runs (36 atoms, spin-polarised, cell with vacuum): from 8.5 min (20 k-points, 9 steps) to 9.8 min (30 k-points, 4 steps) on 16 vCPUs (AMD EPYC), summing to 28 min.", "r²SCAN single point, 6 runs (spin-polarised): from 3.8 min (18 atoms, 432 k-points) to 15 min (36 atoms, 64 k-points, cell with vacuum) on 16 vCPUs (AMD EPYC), summing to 49 min.", "r²SCAN relaxation in a fixed cell, unfinished (72 atoms, 18 k-points, spin-polarised, cell with vacuum): 9.8 h on 16 vCPUs (AMD EPYC).", "Together these used 179 vCPU-hours.", "These runs were for 4 cuts of its faces together."]}}